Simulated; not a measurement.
{"formula": "Mg4Au3", "space_group": "R-3m", "property": "optical response and colour of a metal", "method": {"name": "r²SCAN", "program": "dft", "known_error": "In our tests on 21 metals, its reflectance near 633 nm missed the measured one by 4 percentage points in the median, but by 19 to 28 in copper, TiN and AuAl₂, and in an earlier test by 38 in VN."}, "notes": ["The spectrum is that of independent particles, without local fields or spin–orbit coupling. The free electrons' damping isn't calculated, but taken as 0.1 eV. The transitions between bands are smeared by 0.1 eV, and their lifetimes, which would smooth peaks and dips, are left out.", "A reflectance is a flat surface's at normal incidence, and the colour is that of its mirror reflection in daylight. They and ε are means over polarisations. The film is free-standing and has that mean ε, and the sunlight is AM1.5G. The sphere is far smaller than the wavelength, and a value for a range is a mean over photon energy. The dip is the lowest clear local minimum from 390 to 750 nm, and its place is only rough.", "r²SCAN puts the filled d bands of Au too high, so any transitions from them begin too low, in a true metal by some tenths of an eV.", "The lowest plasmon is taken as the first energy at which ε₁ rises through zero with an ε₂ under 2, or under 5 if that zero is sharp. The strongest peak of energy loss can lie far higher. Over 8 eV ε₁ often grazes zero, so the plasmon can be many eV wide, and another zero could have counted. Its energy hasn't been tested against measurement."], "values": {"unscreened_plasma_energy_of_free_electrons_eV": 5.73, "least_unscreened_plasma_energy_over_polarisations_eV": 4.61, "polarisation_of_plasmon_and_onset": "across c", "lowest_plasmon_eV": 8.44, "interband_onset_eV": null, "reflectance_percent": {"450 nm": 75, "550 nm": 73, "633 nm": 72, "650 nm": 73}, "permittivity_at_633_nm": {"ε1": -17, "ε2": 20}, "dip_in_reflectance": {"wavelength_nm": 600, "reflectance_percent": 71}, "interband_ε2": {"0.5 eV": 38, "0.75 eV": 47, "1 eV": 53, "1.25 eV": 51, "1.5 eV": 33, "2 eV": 19, "3 eV": 6.4, "5 eV": 3.8}, "plasmonic_quality_−ε1/ε2_at_633_nm": 0.84, "colour_CIELAB": {"L*": 88, "a*": 0, "b*": -1, "C*": 1}, "sunlight_absorbed_by_an_opaque_piece_percent": 25, "daylight_through_a_10_nm_film_percent": 21, "width_of_hyperbolic_range_eV": 0.0, "absorption_of_a_small_sphere_in_water_um2_per_um3": {"400 to 700 nm": 13, "700 to 1350 nm": 3.0}, "mean_interband_ε2_from_800_to_2500_nm": 46}, "structure": {"cell": {"a": 4.584, "c": 22.065}, "sites": [["Mg", "6c", 0, 0, 0.1273], ["Mg", "6c", 0, 0, 0.3781], ["Au", "3a", 0, 0, 0], ["Au", "6c", 0, 0, 0.2505]], "relaxed_in": "r²SCAN", "starting_structure": "a calculated one from the Alexandria database"}, "ground_state": {"method": "r²SCAN", "program": "dft", "energy_above_hull_meV_per_atom": 4, "magnetic_order": "none"}, "notes_on_the_results": {"notes": ["The free electrons' plasma energy is 5.73 eV (6.2 across c and 4.6 along c). The plasmon is given for light polarised across c, where the crystal conducts best. With the transitions between bands, the lowest plasmon lies at 8.44 eV, where that polarisation's ε₁ rises through zero and ε₂, with the free electrons' part, is 1.3.", "Up to 8 eV, the mean ε₂ of the transitions between bands has local peaks of 58 at 1.1 eV and 4.0 at 5.2 eV. For light polarised across c, the ε₂ of the transitions between bands is already over 1 at 0.3 eV, the lowest energy that is looked at, so no onset is given. A clear window, in which it stays under 1 just above the plasmon, is looked for only where the plasmon lies under 5 eV.", "At 633 nm, depending on the polarisation, it reflects 71% across c and 75% along c, a contrast of 5 points by the unrounded values.", "Between 0.5 and 5 eV, a small sphere of it in water absorbs with its most prominent peak at 4.04 eV, where its cross-section for each volume is 198 μm² per μm³ and ε is −3.6 + 1.9i. The sphere's plasmon needs ε₁ near −3.5 and a small ε₂.", "From 0.66 eV to 1.05 eV, ε₁ is negative for one polarisation and positive for another. But to count as hyperbolic it has to be larger in size than ε₂ in both, and no such range is 0.05 eV wide. Within that stretch it comes nearest at 0.83 eV, where ε is −27 + 48i across c and 8.6 + 66i along c."]}, "run_times": {"this_property": ["r²SCAN single point with independent-particle optics (7 atoms, 500 k-points, 90 bands, k·p interpolation between the k-points): 56 s on 4 vCPUs (AMD EPYC)."]}}